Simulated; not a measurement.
{"formula": "HfMn3Pt12", "space_group": "P4/mmm", "property": "magnetic moments under pressure", "method": {"name": "r²SCAN, from cells of slightly less and more volume with the shape and atoms relaxed, at 0 K", "program": "dft", "known_error": "In our tests of r²SCAN on three strongly magnetic metals, the net moment's fall with pressure was within 12% of the measured one in two of them, but three times too small in YFe₂, and in 29 crystals whose d ln m/d ln V was 1 or more, another meta-GGA found no magnetic order in half, and typically differed by a factor of two in the rest."}, "notes": ["The values leave out spin–orbit coupling.", "The remaining notes are on the crystal's structure and ground state.", "r²SCAN can give a metal moments that are too large, or that the real one lacks, and can choose the wrong order."], "structure": {"cell": {"a": 3.941, "c": 15.708}, "sites": [["Hf", "1a", 0, 0, 0], ["Mn", "1b", 0, 0, 0.5], ["Mn", "2g", 0, 0, 0.255], ["Pt", "1c", 0.5, 0.5, 0], ["Pt", "1d", 0.5, 0.5, 0.5], ["Pt", "2h", 0.5, 0.5, 0.2525], ["Pt", "4i", 0, 0.5, 0.1281], ["Pt", "4i", 0, 0.5, 0.3768]], "relaxed_in": "r²SCAN", "starting_structure": "a calculated one from the Alexandria database"}, "values": {"log_moment_slope_with_log_volume": 0.43, "hydrostatic_bulk_modulus_GPa": 232}, "ground_state": {"method": "r²SCAN", "program": "dft", "energy_above_hull_meV_per_atom": 4, "magnetic_order": "ferromagnetic"}, "notes_on_the_results": {"notes": ["With 2% less and more volume (steps of 0.02 in ln V), and the shape and atoms relaxed, in the same magnetic order, the pressure changes by +4.88 and −4.40 GPa, which is a bulk modulus of 232 GPa. Each 1% of volume changes a by 0.34% and c by 0.33%.", "The integral of the spin density's size, which is 0.96 μB per atom, changes by −0.85% when squeezed and by +0.85% when stretched, so d ln m/d ln V is 0.43. The net moment changes by −0.104 and +0.099 μB per formula unit."]}, "run_times": {"this_property": ["r²SCAN relaxation in a fixed cell, 5 runs (16 atoms, 392 k-points, spin-polarised): from 37 s (2 steps) to 2.1 min (4 steps) on 16 vCPUs (Intel Xeon), summing to 5.8 min."]}}